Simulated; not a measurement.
{"formula": "MnB2", "space_group": "P6/mmm", "property": "magnetic ground state among collinear orders", "method": {"name": "r²SCAN", "program": "dft", "known_error": "On metals of V to Ni other than oxides and halides in our tests, it told rightly whether a magnet has a net moment or is an antiferromagnet in 82 of 96, made strong magnets' net moments 14% too large on average, and gave moments to 13 of 22 that have no magnetic order."}, "notes": ["The moments are spins alone, and a site's is that within a sphere whose radius is about 0.4 of its atom's shortest bond.", "r²SCAN can give a metal moments that are too large, or that the real one lacks, and can choose the wrong order."], "caution": "Some of these results are doubtful; see the notes after them.", "values": {"magnetic_order": "antiferromagnetic", "kind_of_order_is_decided_in_this_method": true, "net_moment_μB_per_formula_unit": 0.0, "site_moments_μB": {"Mn": [2.9, -2.9]}, "list_of_orders": [{"order": "the ground state's order (spins opposed in none of the Mn–Mn pairs at 2.99 Å, all at 3.08 Å and none at 5.17 Å)", "energy_meV_per_magnetic_atom": -203}, {"order": "spins opposed in none of the Mn–Mn pairs at 2.99 Å, half at 3.08 Å and none at 5.17 Å", "energy_meV_per_magnetic_atom": -77}, {"order": "spins opposed in 1/3 of the Mn–Mn pairs at 2.99 Å, all at 3.08 Å and 2/3 at 5.17 Å", "energy_meV_per_magnetic_atom": -71}, {"order": "parallel spins", "energy_meV_per_magnetic_atom": 0}]}, "measured": ["The measured magnetic order is antiferromagnetic, slightly canted, with weak ferromagnetism, by neutron diffraction and NMR (quoted by Ge et al., arXiv:2310.11669, 2023).", "The measured ordered moment of its Mn atoms is 2.6 μB, by neutron diffraction (Legrand and Neov, Solid State Communications, 1972).", "A real order can be non-collinear, or repeat over a longer distance than any of the few arrangements that are calculated.", "An ordered moment that is measured by neutrons includes the orbital part, and in an antiferromagnet is lowered by zero-point fluctuations of the spins, while a calculated one is the spin within a sphere.", "Measured: saturation moment per atom 0.0633 μB (AlB2 type).", "Measured: saturation moment per atom 0.0833 μB (AlB2 type, bulk magnetic measurements).", "Measured: saturation moment per atom 0.19 μB (per Mn atom, corrected for Mn3B4 impurity)."], "structure": {"cell": {"a": 3.005, "c": 3.021}, "sites": [["Mn", "1a", 0, 0, 0], ["B", "2d", "1/3", "2/3", 0.5]], "relaxed_in": "r²SCAN", "starting_structure": "a measured one from the Crystallography Open Database"}, "ground_state": {"method": "r²SCAN", "program": "dft", "energy_above_hull_meV_per_atom": 3}, "notes_on_the_results": {"notes": ["By their coarse meshes of k-points, the list's energies can be several meV off.", "Spins are parallel out to 3.01 Å, and opposed in all of the Mn–Mn pairs at 3.02 Å and in all at 4.26 Å. The spins form alternating (001) layers, 3.0 Å apart.", "This is the lowest state found from nine collinear starts. The list's distances and energies, per Mn, are from rougher runs with fewer k-points, on the structure relaxed from parallel spins. With the two compared states relaxed and with the full k-points, this state lies 212 meV per Mn below parallel spins. The list leaves out further states, from +97 up."]}}